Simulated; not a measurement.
{"title": "On bare MgO(100), SiCl₄ converts the oxide: one Mg atom leaves with Cl ligands, and the rest of the reagent stays", "sort": "conversion", "process": "A model of a step in thermal atomic layer etching. Materials and reagents are varied systematically, so this pair needn't be a known or workable etch.", "surface": "bare MgO(100). The reacting atom is one of the top Mg atoms, chosen for its low coordination. It starts with 5 O as neighbours.", "notation": "Each energy is that of its equation's right side less the left, so it's negative where energy is released. What isn't in square brackets is a gas.", "series": [{"series": "On oxides, SiCl₄ converts the oxide: a metal atom leaves with Cl ligands, and the rest of the reagent stays", "what_changes": "the surface", "here": "bare MgO(100)"}, {"series": "On the (100) face of a rock-salt oxide, SiCl₄ converts the oxide: a metal atom leaves with Cl ligands, and the rest of the reagent stays", "what_changes": "the compound", "here": "MgO"}, {"series": "On bare MgO(100), a reagent converts the oxide: one Mg atom leaves with Cl ligands, and the rest of the reagent stays", "what_changes": "the reagent", "here": "SiCl₄"}, {"series": "On bare MgO(100), MCl₄ converts the oxide: one Mg atom leaves with Cl ligands, and the rest of the reagent stays", "what_changes": "the central atom M", "here": "Si"}], "method": {"slab": "The slab was cut from the bulk crystal, with 3 planes, of which the lowest is held. Its back is bare and relaxed. For this record DFT relaxed all but the 32 held atoms of the slab's 96 (Mg₄₈O₄₈), in a periodic cell of 11.87 by 11.87 Å at 90° (1.41 nm²) that is 25 Å high.", "dft": "Plane-wave PAW DFT in our DFT code, with a cutoff of 570 eV (around which the plane waves fade out), the Γ point alone, Gaussian smearing of 0.02 eV and a dipole correction. Each gas is one molecule in a box, at the same cutoff. Structures were converged on r²SCAN+rVV10's own forces, to 0.03 eV/Å unless a doubt says otherwise, by our optimiser, in which a learned potential only chooses the next point. Each energy is then a single point with a search for lower electronic states, magnetic ones included. The values in HSE06-D3(BJ), rev-vdW-DF2, RPBE and ωB97M-V are such single points on r²SCAN+rVV10's structures, and not those methods' own minima or saddles. RPBE has no dispersion term, so can put a state that dispersion binds, as it does a large adsorbed molecule, far too high.", "search": "Each changed surface was searched with the potential PET-MAD-S 1.6, learned from r²SCAN without spin, with D3(BJ) added, in 432 relaxations from random starts, short hot dynamics, ligands placed anew and hops of anions. Only forms in which every ligand is whole and bonded to some metal atom or the new centre, and no other metal atom has moved by over 1.6 Å, were counted. Those counts include a deeper search, from new starts and with more moves of anions, for the surface with 1 Si in place of its Mg atom, and 2 Cl adsorbed. Molecules' shapes and spins were searched with the learned potential OrbMol-v2. DFT relaxed the lowest one or few of each, and its own lowest is given. A lower form may exist."}, "known_errors": ["This sort of step hasn't been checked against measurements on surfaces.", "A search with twice the effort and another seed led DFT to a form of one of the changed surfaces over 0.1 eV lower in 11 of 46 repeated cases (by up to 1.33 eV). Those repeats were made without any deeper search. On halides, slabs with 1.5 to 2.1 times the atoms changed 12 cases' energies by 0.076 eV on average (2.1% of their mean size), and by at most 0.22. VASP, on the same structures and where it found the same total moments, changed 26 cases' energies by 0.035 eV on average (1.3% of their mean size), and by at most 0.18. A finer k-mesh changed 24 cases' energies by 0.007 eV on average (0.2% of their mean size), and by at most 0.08.", "With two or more ligands on the atom, one search alone can miss a far lower form. ", "Molecules and crystals passed our check of the changes between like cases, against measured or tabulated enthalpies, which include the vibrations that these energies lack. r²SCAN+rVV10's mean errors, with their shares of the enthalpies' mean size, were 0.17 eV (5%) for 19 sublimations of halides, 0.10 eV (9%) for 13 gaseous dimers and adducts, 0.31 eV (33%) for 9 gas reactions that each exchange two to four F for Cl (half of it from InF₃ alone) and 0.33 eV (35%) for 4 reactions that form gaseous acetylacetonates. In the first two groups its values mostly lie above the enthalpies. On r²SCAN+rVV10's structures the four shares were 4, 8, 50 and 52% in HSE06-D3(BJ); 11, 10, 39 and 46% in rev-vdW-DF2; 43, 42, 41 and 53% in RPBE; 4, 5, 35 and 24% in ωB97M-V.", "Energies are electronic ones, extrapolated to no smearing, with no zero-point, thermal or entropy terms and no spin–orbit coupling. They hold for this slab and coverage, and the slab's size wasn't varied for this case.", "These are differences between minima. No barrier was calculated, nor any decomposition of the ligands, and each gas is the one written molecule, though some would condense or form larger ones.", "A conversion counts from the free reagent and the bare surface, so it includes the binding of all that stays. The merely adsorbed reagent may lie far lower, so a negative value doesn't show that the oxide is etched."], "values": [{"quantity": "energy of the conversion", "definition": "[the starting surface] + SiCl₄ → [the surface with 1 Si in place of its Mg atom, and 2 Cl adsorbed] + MgCl₂", "eV": {"r²SCAN+rVV10": -0.3, "HSE06-D3(BJ)": -0.49, "rev-vdW-DF2": -0.25, "RPBE": -0.05, "ωB97M-V": -0.52}, "agreement": "The 4 methods with dispersion agree on the sign, and span 0.27 eV, or 90% of r²SCAN+rVV10's value. RPBE, without dispersion, has the same sign as r²SCAN+rVV10."}], "states": {"about": "All of these are r²SCAN+rVV10's, unless a key names another method. An atom's number is its place in the cell, and a bonded neighbour is any atom within about 1.3 times the sum of the covalent radii. A slab's gap and edges are those of the whole thin slab at its k-points, surface states and underside included, so they aren't the material's own. Where a molecule has no bound empty level, its LUMO is a state of its box. The dipole is the whole cell's, and is positive where its positive end is on top. Numbers differ from state to state. Positions are those of the reacting atom, its ligands and their bonded neighbours, or of the atoms around a vacancy, with the vacuum along +z.", "each": [{"state": "the starting surface", "formula": "Mg₄₈O₄₈", "bonded_neighbours_Å": {"Mg74": "O58 2.08, O90 2.10, O89 2.10, O85 2.10, O86 2.10"}, "bonds_that_tie_it_to_the_surface_Å": {"Mg74": [2.08, 2.1, 2.1, 2.1, 2.1]}, "bader_charges_e": {"Mg74": 1.74}, "gap_eV": {"r²SCAN+rVV10": 4.09, "HSE06-D3(BJ)": 4.89}, "band_edges_from_the_vacuum_eV": {"r²SCAN+rVV10": {"highest_filled": -5.45, "lowest_empty": -1.36}, "HSE06-D3(BJ)": {"highest_filled": -6.1, "lowest_empty": -1.22}}, "dipole_e_Å": 0.0, "positions_Å": "O58 5.91 2.96 8.12; Mg74 5.91 2.96 10.20; O85 4.43 1.48 10.24; O86 4.43 4.44 10.24; O89 7.40 1.48 10.24; O90 7.40 4.44 10.24"}, {"state": "SiCl₄", "formula": "SiCl₄", "bonded_neighbours_Å": {"Si1": "Cl3 2.02, Cl2 2.02, Cl5 2.02, Cl4 2.02"}, "bader_charges_e": {"Si1": 3.03, "Cl5": -0.76}}, {"state": "the surface with 1 Si in place of its Mg atom, and 2 Cl adsorbed", "formula": "Mg₄₇SiO₄₈Cl₂", "other_starts_relaxed_by_dft_lie_higher_by_eV": [0.0, 0.12, 0.14], "bonded_neighbours_Å": {"Si96": "O84 1.73, O89 1.73, O58 1.75, O88 1.79, O85 1.83, Mg41 2.80"}, "bonds_that_tie_it_to_the_surface_Å": {"Si96": [1.73, 1.73, 1.75, 1.79, 1.83]}, "ligands'_bonds_to_metal_atoms_Å": ["Cl: Cl97–Mg69 2.43, Cl97–Mg73 2.74", "Cl: Cl98–Mg77 2.74, Cl98–Mg78 2.43"], "bader_charges_e": {"Si96": 3.27, "Cl97": -0.89, "Cl98": -0.89, "sum over the ligands": -1.77}, "gap_eV": {"r²SCAN+rVV10": 3.69, "HSE06-D3(BJ)": 4.41}, "band_edges_from_the_vacuum_eV": {"r²SCAN+rVV10": {"highest_filled": -6.71, "lowest_empty": -3.02}, "HSE06-D3(BJ)": {"highest_filled": -7.35, "lowest_empty": -2.93}}, "dipole_e_Å": -1.38, "positions_Å": "Mg41 7.43 1.45 8.11; O58 5.91 2.96 8.14; Mg69 2.88 -0.12 10.46; Mg73 5.81 0.01 10.41; Mg77 8.87 3.06 10.41; Mg78 8.99 5.99 10.46; O84 4.67 1.77 10.06; O85 4.63 4.25 10.15; O88 7.15 1.72 10.19; O89 7.10 4.21 10.06; Si96 5.90 2.97 9.89; Cl97 4.10 0.24 12.54; Cl98 8.63 4.77 12.53"}, {"state": "MgCl₂", "formula": "MgCl₂", "bonded_neighbours_Å": {"Mg1": "Cl3 2.17, Cl2 2.17"}, "bader_charges_e": {"Mg1": 1.7, "Cl2": -0.85, "Cl3": -0.85}, "homo_lumo_gap_eV": {"r²SCAN+rVV10": 5.94, "HSE06-D3(BJ)": 6.44}, "positions_Å": "Mg1 8.50 8.00 8.00; Cl2 10.53 7.66 8.71; Cl3 6.48 8.34 7.29"}]}, "run_times": ["r²SCAN+rVV10 relaxation in our DFT code, with the learned potential PET-MAD choosing the steps, 5 runs (96 to 98 atoms): 31 to 347 s each on 16 vCPUs (AMD EPYC, Intel Xeon, Intel Xeon Platinum 8488C).", "r²SCAN+rVV10 single point in our DFT code, with a search for lower electronic states, 5 runs (96 to 98 atoms): 44 to 81 s each on 16 vCPUs (AMD EPYC).", "search for low forms with the learned potential PET-MAD and D3(BJ), 4 runs (97 to 98 atoms): 707 to 3,090 s each on 16 vCPUs (AMD EPYC).", "search for low forms with the learned potential PET-MAD and D3(BJ) (96 atoms): 1,757 s on 32 vCPUs (AMD EPYC).", "rev-vdW-DF2 single point in our DFT code, with a search for lower electronic states, 2 runs (96 to 98 atoms): 24 to 46 s each on 16 vCPUs (AMD EPYC).", "RPBE single point in our DFT code, with a search for lower electronic states, 2 runs (96 to 98 atoms): 19 to 82 s each on 16 vCPUs (AMD EPYC, Intel Xeon).", "HSE06-D3(BJ) single point in our DFT code, with a search for lower electronic states (96 atoms): 13 s on one H100.", "ωB97M-V single point in our DFT code, with a search for lower electronic states (96 atoms): 21 s on one H200.", "search for a molecule's low forms with the learned potential OrbMol-v2, 2 runs (3 to 5 atoms): 8 to 13 s each on 8 vCPUs (AMD EPYC).", "r²SCAN+rVV10 relaxation of a molecule in our DFT code, with the learned potential OrbMol-v2 choosing the steps, 2 runs (3 to 5 atoms): 14 to 17 s each on 16 vCPUs (AMD EPYC).", "r²SCAN+rVV10 single point of a molecule in our DFT code, with a search for lower electronic states, 2 runs (3 to 5 atoms): 31 to 36 s each on 8 vCPUs (AMD EPYC).", "rev-vdW-DF2 single point of a molecule in our DFT code, with a search for lower electronic states, 2 runs (3 to 5 atoms): 20 to 24 s each on 8 vCPUs (AMD EPYC).", "RPBE single point of a molecule in our DFT code, with a search for lower electronic states, 2 runs (3 to 5 atoms): 10 to 12 s each on 8 vCPUs (AMD EPYC).", "HSE06-D3(BJ) single point of a molecule in our DFT code, with a search for lower electronic states, 2 runs (3 to 5 atoms): 25 s each on 8 vCPUs (AMD EPYC).", "ωB97M-V single point of a molecule in our DFT code, with a search for lower electronic states, 2 runs (3 to 5 atoms): 52 to 87 s each on 8 vCPUs (AMD EPYC).", "HSE06-D3(BJ) single point in our DFT code, with a search for lower electronic states (98 atoms): 204 s on 16 vCPUs (AMD EPYC).", "ωB97M-V single point in our DFT code, with a search for lower electronic states (98 atoms): 948 s on 16 vCPUs (Intel Xeon)."]}